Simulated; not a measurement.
{"title": "Electromigration: the electrons' wind on Si as it jumps into a vacancy of PdSi", "method": "Plane-wave PAW DFT, at 570 eV with a Fermi–Dirac smearing of 0.1 eV and no spin–orbit coupling, in a cell of 128 sites at the cold lattice. r²SCAN relaxed this named jump's ends, from shaken starts, and its path, by a nudged elastic band of five images that also tried three routes to the side, and searched its start and top for lower electronic states. Other routes through the crystal weren't searched here. On a spline through that band, and with no further relaxation, 13 images (half of them by symmetry) gave self-consistent Hamiltonians on 4×4×4 k-points, which the program projected on s, p and d orbitals on 2×2×2. The highest energy is that of a parabola through the top three. The wind is from our own script, and not from that program. It sets each Hamiltonian into the infinite crystal, solves for the scattered waves at the Fermi level (broadened by 0.06 eV) to all orders, fills them as a current would with one relaxation time for all, and sums their work on the atom and its yielding neighbours. Between images it interpolates the Hamiltonians by a cubic, and takes more points of that wherever the force peaks. PBEsol, RPBE and LAK take the same path, scaled to each one's own volume of the crystal, and start from the same spin state. This is a jump in the bulk, whereas atoms in a thin line mostly move along its boundaries and faces. LAK's energies aren't given.", "our tests": "From cells of 64 sites to ones of 108 or 125, r²SCAN's K changed by 1 to 11% for the own atoms of Al, Cu and Mo, by 9 µΩ·cm (over half of a value near zero) for Rh's, and by 40% for Ni in NiAl. From about 100 sites to twice as many, it changed by 7% for that jump and by 4% for one of Al in CuAl2. Twice as many images changed it by 2% or less for Mn in Cu and Nb in Al3Nb, by 3 and 12 µΩ·cm (17% and nearly all, of values near zero) for Ir in IrAl and Rh in RhSi, and by 6 to 48% for Co in Cu, Rh, Ir, W and Co2Si, whose electronic state seems to switch on the way. A band of 11 images changed it by at most 5% in five crooked jumps, and twice the broadening raised Mo's by 11%. On unrelaxed jumps in PBEsol, a rough second route through the program's own linear response gave the force at the top within about 15% in Cu and Al and 35% in Mo. The single relaxation time is untested, and matters most where electrons and holes nearly cancel.", "lab check": "This method missed its lab check. Against 14 firmly measured effective charges times resistivities, nearly all in noble or simple metals, the main method had the wrong sign in 1 (sodium, whose cold cell distorted), and erred by a factor of 1.7 on average, with a wrong sign counted as tenfold. Against 14 less certain ones it had the wrong sign in 4, and the factor was 3.3. In transition metals its sign was wrong in 3 of 4. Most measurements include the direct force, and laboratories differ severalfold. We found none for Ru, Mo, Rh, Ir, W or a compound.", "host": {"formula": "PdSi", "structure": "MnP type", "space group": "Pnma (62)", "a, b and c in r²SCAN, Å": [5.583, 3.447, 6.136]}, "jump": {"sites": "from the Si site to another", "length, Å": 3.45, "in units of a, b and c": [0.0, -1.0, 0.0], "its path, in r²SCAN": "With its copies this jump leads only along chains. The path bends 0.7 Å off the straight line. It passes through a well 0.2 eV deep, and so is really more than one hop."}, "result": {"about": "K is the current's work over the whole jump, divided by the jump's length, the charge e and the current density. It's negative where the atom is pushed along the electrons' flow, towards the anode, and K over the metal's resistivity is the wind's part of this jump's effective charge Z*. The field's direct force isn't in it. An element's measured Z* combines all the jumps that carry it through the crystal, and a solute's also has the flow of vacancies around it.", "the wind's coefficient K, in µΩ·cm, for a current along the jump": {"r²SCAN": -168, "PBEsol": -147, "RPBE": -150, "LAK": -187}, "K with the Fermi level 0.05 eV lower and higher, in r²SCAN": [-170, -166], "direction": "As calculated, with the current along the jump, the wind pushes it along the electrons' flow in each method, and their range is 25% of their mean. K's real sign may be the opposite, since this method often had the wrong sign against the few, uncertain measurements in transition metals.", "the size of its mean force at 10 MA/cm², in r²SCAN, eV/µm": 0.17, "the highest energy over the start, with no current, eV": {"r²SCAN": 0.9, "PBEsol": 1.02, "RPBE": 0.82}, "rates": {"about": "The common logarithm of (kT/h) exp(−E/kT), per second, for this jump once the vacancy is there, with the highest energy as E. The prefactor is assumed, so it may be a power of ten or two off. In our tests, larger cells changed such barriers by up to 7%, or by up to about 2.5 powers of ten at 105 °C.", "105 °C": {"r²SCAN": 0.9, "PBEsol": -0.7, "RPBE": 2.0}, "400 °C": {"r²SCAN": 6.4, "PBEsol": 5.5, "RPBE": 7.0}}}, "along the path, in r²SCAN": {"the atom's progress along the jump at each image, Å": [0.09, 0.34, 0.6, 0.87, 1.15, 1.43, 1.72, 2.01, 2.29, 2.57, 2.84, 3.1, 3.35], "energy at each image, eV": [0.0, 0.16, 0.51, 0.82, 0.9, 0.79, 0.71, 0.79, 0.9, 0.82, 0.51, 0.16, 0.0], "K in each stretch between images, µΩ·cm": [-66, -119, -194, -239, -228, -204, -202, -230, -240, -194, -118, -64], "its nearest atoms in r²SCAN, Å": {"at the start": ["1 Pd at 2.43", "1 Pd at 2.45", "1 Pd at 2.50", "1 Pd at 2.52", "1 Pd at 2.54", "1 Pd at 2.64", "1 Si at 2.67", "1 Si at 2.79"], "at the top": ["1 Pd at 2.31", "1 Si at 2.33", "1 Pd at 2.39", "1 Pd at 2.40", "1 Pd at 2.47"]}, "the whole defect's resistivity, µΩ·cm per at.%": {"by our script, with Ziman's formula, along the jump": {"at the start": 16.6, "at the middle image": 21.0}, "at the start, as a mean over directions": {"by that formula": 16.3, "by the program's own solver, in r²SCAN": 16.4}}}, "series": ["The electrons' wind on the host atoms in conductors for wiring"], "structures, in r²SCAN": {"crystal": {"primitive vectors, Å": [[0.0, -3.4474, 0.0], [-5.5831, 0.0, 0.0], [0.0, 0.0, -6.136]], "atoms, Å": ["Si -4.6011 -2.5855 -2.626", "Si -0.982 -0.8618 -3.51", "Si -1.8096 -2.5855 -0.442", "Si -3.7735 -0.8618 -5.6939", "Pd -5.5667 -2.5855 -4.9632", "Pd -0.0164 -0.8618 -1.1728", "Pd -2.7752 -2.5855 -4.2407", "Pd -2.8079 -0.8618 -1.8952"], "supercell, in primitive vectors": [[-2, 2, 0], [-2, -2, 0], [-2, 0, 2]]}, "the jump's two sites, Å": [[-4.6011, -2.5855, -2.626], [-4.6011, -6.0329, -2.626]], "the atom and its nearest at the start, from its first site": ["Si -0.007 -0.092 0.008", "Pd -1.052 -1.72 1.484", "Pd 1.816 -0.028 -1.621", "Pd -0.993 1.701 1.448", "Pd 1.804 -1.678 0.747", "Pd -0.974 0.011 -2.342", "Pd 1.79 1.704 0.732", "Si -1.886 -1.782 -0.85", "Si -1.949 1.71 -0.877", "Si -2.766 -0.019 2.179", "Si 0.815 -1.746 3.021", "Si 0.002 3.446 0.011", "Si 2.797 -0.005 2.184", "Si 0.787 -1.766 -3.025", "Si 0.826 1.711 3.069", "Si 0.826 1.712 -3.058", "Pd -0.96 0.011 3.825", "Si 3.598 -1.752 -0.881", "Pd -3.743 -0.016 -1.616", "Si 3.611 1.713 -0.889"], "the atom and its nearest at the top, from its first site": ["Si 0.061 -1.094 -0.471", "Pd 1.905 -1.707 0.784", "Si -2.12 -1.768 -0.934", "Pd -1.072 -1.732 1.533", "Pd 1.854 -0.018 -1.641", "Pd -0.989 0.063 -2.384", "Si 0.803 -1.747 -3.094", "Pd 1.82 -3.378 -1.607", "Pd -1.009 -3.434 -2.361", "Si -1.917 1.719 -0.86", "Pd 1.806 1.748 0.743", "Pd -1.05 1.715 1.474", "Si 0.814 -1.726 3.04", "Si 3.679 -1.738 -0.863", "Si 0.82 1.719 -3.062", "Si 2.79 0.032 2.191", "Si -2.749 -0.023 2.164", "Pd -3.841 -1.734 0.73", "Pd -3.767 0.013 -1.621", "Pd -1.008 -1.702 -4.698", "Si 2.773 -3.482 2.159"]}, "run_times": ["r²SCAN relaxation of the perfect crystal (8 atoms): 34 s on 8 vCPUs (AMD EPYC).", "r²SCAN relaxations and nudged elastic band in the DFT code (127 atoms): 7,659 s on 16 vCPUs (Intel Xeon).", "r²SCAN single points along a jump, with their models in local orbitals, in the DFT code (127 atoms): 5,588 s on 32 vCPUs (Intel Xeon).", "PBEsol stresses of the perfect crystal, for its volume, in the DFT code (8 atoms): 67 s on 8 vCPUs (Intel Xeon).", "PBEsol single points along a jump, with their models in local orbitals, in the DFT code (127 atoms): 5,610 s on 32 vCPUs (AMD EPYC 9755).", "RPBE stresses of the perfect crystal, for its volume, in the DFT code (8 atoms): 67 s on 8 vCPUs (Intel Xeon).", "RPBE single points along a jump, with their models in local orbitals, in the DFT code (127 atoms): 2,859 s on 32 vCPUs (AMD EPYC).", "LAK stresses of the perfect crystal, for its volume, in the DFT code (8 atoms): 85 s on 8 vCPUs (AMD EPYC).", "LAK single points along a jump, with their models in local orbitals, in the DFT code (127 atoms): 6,073 s on 32 vCPUs (AMD EPYC).", "r²SCAN residual resistivity in the DFT code (127 atoms): 974 s on 16 vCPUs (AMD EPYC 9755)."]}